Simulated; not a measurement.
{"material": "amorphous Ge₂₀Te₅₁Se₂₉", "family": "selector and phase-change alloys", "design": {"base": "Te", "second": "Ge", "second_percent": 20, "third": "Se", "third_percent": 29, "fourth": null, "fourth_percent": 0}, "nominal_atomic_percent": {"Ge": 20.0, "Se": 29.0, "Te": 51.0}, "method": "One cell of this glass, which learned potentials quenched from the melt and DFT then relaxed. One cell's values scatter about the glass's. The melts were cooled under a load, which was chosen to bring six trial glasses near their measured densities. So fast a quench leaves more disorder than a real glass has, and the composition may really crystallise or unmix. VASP then calculated the cells in r²SCAN+rVV10 at one k-point, without spin. A cell counts as relaxed if no force is over 0.15 eV/Å. A learned potential proposes how the ions follow a strain or a field, and directions in which it slides are pinned. That can leave one cell's modulus a fifth too high. The moduli are Voigt's averages, an upper bound. Neighbours are counted within 0.4 Å of the sum of their covalent radii but not across four-membered rings, and their means are over the atoms. The mean bond length averages each kind of bond's median. The formation energy is from the elements' crystals and molecules, whose runs had their own cutoff and k-meshes, with no correction. The electrons' responses are plain r²SCAN's. The spectrum is of independent electrons on a finer mesh, with the empty bands raised by HSE06's shift. Tauc's line is fitted where α is 100,000 to 400,000 per cm. The index is at 1550 nm, from that spectrum alone. The index leaves out the defects' absorption, below the Tauc gap or under 0.25 eV in r²SCAN. A nearly gapless cell's index can be a fifth from the others'.", "check_against_measurements": {"summary": "Against measurements on chalcogenide films and glasses, this method's mean error, and its root-mean-square error in a change, were: density 3% low and 4% (32 cases, and 1 with no value); Young's modulus 14% low and 20% (32 cases); index 7% high and 11% (18 cases); dielectric constant κ 4% high and 24% (8 cases, and 2 with no value); Tauc gap 22% low and 29% (27 cases). Over amorphous materials of all sorts, they were 1% high and 2% for 50 bond lengths, and 1% high and 13% for 53 coordination numbers. Between like materials the Tauc gap did no better than predicting no change. There were too few cases to judge dielectric constant κ. No formation energy or thermal conductivity was compared.", "properties": {"density": {"bar": "met", "least_change_taken_as_resolved": "10%"}, "Young's modulus": {"bar": "missed, with an error in a change of 20%, against a bar of 13% and 44% for predicting no change", "least_change_taken_as_resolved": "22%"}, "refractive index": {"bar": "missed, with an error in a change of 11%, against a bar of 3.5% and 22% for predicting no change", "least_change_taken_as_resolved": "13%"}, "mean bond length": {"bar": "missed, with an error in a change of 2.7% among films, against a bar of 2% and 22% for predicting no change", "least_change_taken_as_resolved": "4%"}, "mean coordination number": {"bar": "missed, with an error in a change of 13% (15% among films), against a bar of 10% and 69% for predicting no change", "least_change_taken_as_resolved": "17%"}}, "failed": {"Tauc gap, between like materials": "an error in a change of 29%, against a bar of 9% and 24% for predicting no change"}}, "atoms_in_the_cell": {"Ge": 20, "Se": 29, "Te": 51}, "density_g_per_cm3": 4.978, "youngs_modulus_gpa": 17.234, "mean_coordination": 2.5, "mean_bond_length_angstrom": 2.578, "formation_energy_ev_per_atom": -0.025, "bulk_modulus_gpa": 13.728, "shear_modulus_gpa": 6.676, "failures": [], "structure_from_the_learned_potential": {"cubic_cell_side_angstrom": 15.004, "positions_angstrom": {"Ge": [[11.467, 5.731, 13.905], [5.441, 7.646, 12.131], [3.031, 9.89, 13.649], [9.317, 5.597, 4.742], [2.476, 14.164, 6.677], [5.888, 13.645, 5.56], [2.284, 12.967, 11.85], [12.917, 4.985, 5.538], [12.316, 9.593, 8.101], [2.398, 1.486, 12.585], [3.566, 4.692, 2.399], [7.156, 10.285, 6.089], [9.814, 13.796, 4.779], [5.524, 11.235, 11.355], [14.472, 10.8, 6.226], [3.472, 10.815, 5.742], [5.957, 6.746, 3.696], [12.205, 5.564, 2.628], [1.46, 2.303, 1.067], [8.798, 6.974, 13.179]], "Se": [[10.895, 8.027, 13.506], [10.179, 6.782, 2.852], [1.229, 4.219, 2.433], [14.4, 10.674, 8.618], [4.566, 0.323, 6.625], [7.006, 12.386, 7.212], [2.343, 3.315, 14.092], [12.631, 9.368, 5.757], [5.701, 8.916, 2.792], [7.015, 8.389, 13.839], [13.171, 5.242, 0.497], [3.193, 7.577, 13.064], [1.459, 10.755, 12.09], [3.831, 5.941, 4.401], [9.278, 5.032, 14.531], [6.707, 5.21, 1.986], [8.674, 9.059, 7.524], [2.697, 12.008, 7.651], [8.706, 3.314, 4.268], [5.282, 9.133, 10.261], [7.645, 12.114, 10.838], [7.433, 6.783, 5.579], [4.232, 13.023, 10.483], [5.066, 11.098, 13.698], [3.037, 0.813, 2.072], [13.853, 6.596, 4.006], [10.279, 11.546, 4.46], [5.031, 9.188, 6.528], [12.152, 3.496, 3.812]], "Te": [[6.43, 0.304, 12.621], [11.551, 0.137, 3.27], [9.103, 11.587, 13.02], [11.379, 12.214, 11.639], [0.875, 6.885, 6.569], [4.363, 5.886, 8.537], [5.025, 2.495, 2.223], [12.26, 7.302, 9.382], [6.376, 14.167, 0.13], [12.195, 1.796, 9.227], [7.846, 10.169, 3.527], [13.212, 10.534, 14.356], [12.574, 12.567, 2.779], [10.504, 14.202, 7.229], [4.754, 6.107, 0.531], [7.271, 3.921, 8.045], [3.044, 3.431, 8.67], [1.353, 9.614, 4.798], [1.245, 14.023, 4.335], [4.462, 12.297, 3.872], [0.696, 2.137, 5.497], [2.134, 7.524, 8.879], [14.13, 8.133, 11.309], [0.885, 0.777, 7.981], [14.073, 1.288, 0.897], [12.369, 14.226, 13.244], [10.08, 10.873, 8.681], [6.494, 3.111, 5.551], [7.547, 14.832, 3.964], [13.931, 13.328, 5.692], [14.862, 5.553, 11.935], [12.341, 4.44, 11.818], [9.821, 2.231, 10.843], [10.833, 5.724, 6.885], [2.391, 10.199, 1.139], [0.231, 13.913, 10.487], [7.601, 2.673, 13.4], [0.891, 7.904, 1.115], [10.952, 1.909, 6.814], [14.969, 1.381, 11.724], [14.797, 4.26, 7.242], [10.939, 11.271, 0.688], [14.754, 13.601, 1.13], [2.703, 14.305, 14.03], [4.245, 1.908, 10.766], [8.5, 6.249, 10.713], [7.779, 1.431, 9.245], [13.489, 9.101, 1.718], [10.125, 0.814, 13.813], [6.199, 5.123, 11.762], [8.981, 14.669, 1.075]]}}, "structure_relaxed_by_dft": {"cubic_cell_side_angstrom": 15.066, "positions_angstrom": {"Ge": [[11.73, 5.582, 14.02], [5.755, 7.723, 12.24], [3.113, 9.844, 13.738], [9.29, 5.67, 4.724], [2.415, 14.305, 6.61], [5.842, 13.787, 5.456], [2.536, 12.991, 11.989], [12.878, 5.08, 5.663], [12.24, 9.698, 8.187], [2.37, 1.484, 12.77], [3.53, 4.777, 2.457], [7.117, 10.403, 5.974], [9.844, 13.754, 4.807], [5.842, 11.347, 11.756], [14.457, 10.804, 6.282], [3.436, 10.907, 5.801], [5.929, 6.892, 3.636], [12.29, 5.587, 2.721], [1.44, 2.357, 1.165], [9.043, 6.953, 13.376]], "Se": [[11.182, 7.922, 13.87], [10.252, 6.819, 2.839], [1.211, 4.3, 2.512], [14.356, 10.718, 8.687], [4.505, 0.41, 6.513], [6.902, 12.498, 7.133], [2.314, 3.338, 14.237], [12.62, 9.323, 5.875], [5.598, 9.027, 2.745], [7.259, 8.381, 14.079], [13.304, 5.073, 0.645], [3.409, 7.622, 12.936], [1.622, 10.81, 12.156], [3.806, 6.092, 4.412], [9.501, 4.894, 14.562], [6.687, 5.33, 1.941], [8.678, 9.185, 7.327], [2.633, 12.177, 7.669], [8.689, 3.374, 4.284], [5.88, 9.368, 10.482], [7.922, 12.506, 11.882], [7.401, 6.873, 5.52], [4.53, 12.999, 10.657], [5.128, 11.062, 14.015], [3.03, 0.919, 2.228], [13.936, 6.611, 4.139], [10.215, 11.507, 4.437], [5.014, 9.289, 6.536], [12.177, 3.546, 3.966]], "Te": [[6.229, 0.341, 12.76], [11.563, 0.15, 3.387], [9.648, 10.66, 12.479], [11.764, 11.921, 11.177], [0.818, 6.854, 6.838], [4.265, 5.714, 8.752], [5.02, 2.6, 2.247], [11.99, 7.53, 9.675], [6.358, 14.315, 0.244], [12.307, 1.762, 9.208], [7.828, 10.298, 3.43], [13.184, 10.729, 14.778], [12.411, 12.762, 2.324], [10.519, 14.176, 7.287], [4.701, 6.092, 0.491], [7.123, 3.922, 8.093], [2.858, 3.288, 8.798], [1.341, 9.582, 4.964], [1.046, 14.189, 4.336], [4.347, 12.374, 3.862], [0.504, 2.143, 5.542], [2.069, 7.351, 9.266], [14.05, 8.026, 11.436], [0.787, 0.75, 8.017], [14.111, 1.428, 0.898], [12.341, 14.228, 12.601], [9.972, 11.033, 8.595], [6.459, 3.2, 5.527], [7.62, 14.842, 3.895], [13.866, 13.291, 5.701], [0.136, 5.591, 11.056], [12.81, 4.219, 12.093], [9.973, 2.563, 10.648], [10.743, 5.837, 6.911], [2.338, 10.027, 1.138], [0.564, 13.92, 10.509], [7.608, 2.627, 13.487], [0.681, 7.837, 1.053], [11.031, 1.829, 6.809], [14.998, 1.178, 11.89], [14.707, 4.265, 7.379], [10.616, 12.067, 0.18], [14.586, 13.756, 0.767], [2.731, 14.344, 14.21], [4.174, 1.932, 10.917], [8.761, 6.324, 10.87], [7.863, 1.496, 9.249], [13.446, 9.053, 1.91], [10.005, 0.723, 13.178], [6.493, 5.176, 11.987], [9.078, 14.704, 0.725]]}}, "run_times": ["melt and quench on a learned NEP in LAMMPS, and an anneal on PET-MAD-S 1.6, 6 runs (100 atoms): 719 to 939 s each on 4 vCPUs (AMD EPYC, Intel Xeon).", "r²SCAN+rVV10 relaxation in VASP, 6 runs (100 atoms): 600 to 1,326 s each on 16 vCPUs (AMD EPYC, Intel Xeon).", "r²SCAN response to a field in VASP, with no result: 74 s on 16 vCPUs (Intel Xeon).", "r²SCAN+rVV10 elastic constants in VASP, 6 runs (100 atoms): 806 to 1,618 s each on 16 vCPUs (AMD EPYC, Intel Xeon).", "HSE06 levels in VASP, 4 runs (100 atoms): 198 to 267 s each on 16 vCPUs (AMD EPYC, Intel Xeon).", "r²SCAN optical spectrum in VASP, 4 runs (100 atoms): 490 to 948 s each on 16 vCPUs (AMD EPYC, Intel Xeon).", "r²SCAN response to a field in VASP, 3 runs (100 atoms): 1,541 to 7,610 s each on 16 vCPUs (AMD EPYC, Intel Xeon).", "r²SCAN+rVV10 force constants in VASP, 2 runs (100 atoms): 575 to 734 s each on 16 vCPUs (AMD EPYC, Intel Xeon)."]}